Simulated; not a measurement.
{"material": "amorphous SiO₂/largely crystalline HfO₂ with an oxide layer of 75% Al and 25% Y", "family": "dipole layers between amorphous silica and largely crystalline hafnia", "design": {"dopant": "Al", "codopant": "Y", "share": 25}, "added_cations_1e14_per_cm2": {"Al": 5.44, "Y": 1.81}, "method": "Learned potentials made this structure. NEP89 quenched the two films, and PET-MAD relaxed them, and then, with every mass set to 25 u, melted the middle of the stack at 5000 K, held it at 3200 K for 4.5 ps, cooled it to 1400 K in 9 ps and then to 100 K, and relaxed it. r²SCAN at 500 eV (PAW, Γ point, dipole correction) then relaxed it for up to 12 steps, towards 0.12 eV/Å. Atoms tagged 0 stayed where the potentials put them, and those tagged 2 moved as one body. The undoped stacks' and crystalline oxides' values were calculated beforehand in the DFT code, with the same PAW files. A threshold shift is the vacuum step of a blank, which is the same stack with a layer of HfO₂, less this stack's.", "check_against_measurements": "This method missed its check: for six elements, differences between mean shifts were 0.32 V off, where 0.25 was allowed and predicting no change gives 0.44. That supports a large change's direction, and not its size. The other quantities are unchecked. Measured with Al alone, in other stacks: +40 mV for each 10¹⁴/cm² (Suarez-Segovia et al., IEEE Electron Device Letters), and +0.12 V for 0.56 nm of its oxide (Zheng et al., IEEE Transactions on Electron Devices, 2022). Measured with Y alone, in other stacks: −0.14 V for 0.1 nm of its oxide, and −0.22 V for 0.7 nm (Zheng et al., IEEE Transactions on Electron Devices, 2022).", "limits": "There is no silicon channel, gate metal or fixed charge, and the layer was put at the interface by hand. The potentials have no explicit long-range electrostatics. PET-MAD's energies favour large dipoles more than r²SCAN's do, so it probably exaggerates differences between layers. The slab's free faces can set its gap. The melt's height is fixed by an assumed volume for each oxide, which the added thickness mostly repeats.", "note": "This is one small glass. Its step scatters from glass to glass by 0.6 to 1.2 V, depending on the layer, so only the mean of many is a prediction. A state's shares are as the DFT code divides it among the atoms, and another division would give other shares.", "zero_of_the_shifts": "The blank only adds HfO₂ to HfO₂, which should shift nothing, yet its vacuum step lies 0.26 ± 0.05 V from that of the stack with no layer, for an unknown cause. So the zero of these shifts is unsure by about that much, and those from the blank were mostly more negative than the measured ones. This layer's mean shift is negative from the blank and positive from the stack with no layer, so the calculation doesn't show which way it moves a threshold.", "threshold_shift_of_all_cells_V": {"mean": -0.074, "standard_error": 0.081, "cells": 128, "mean_from_the_stack_with_no_layer": 0.19}, "r2SCAN": {"vacuum_step_hafnia_less_silica_eV": -0.099, "slab_gap_eV": 4.046, "highest_filled_state_shares": {"O": 0.95, "Si": 0.0, "Hf": 0.05, "Al": 0.0, "Y": 0.0}, "lowest_empty_state_shares": {"O": 0.61, "Si": 0.13, "Hf": 0.16, "Al": 0.02, "Y": 0.09}, "threshold_shift_V": -1.296, "largest_force_left_eV_per_angstrom": 0.09, "dopants": {"Al": {"effective_coordination_number": 4.12, "oxygen_bond_angstrom": 1.796, "share_of_its_oxygens_on_Si": 0.35, "share_of_its_oxygens_on_Hf": 0.47}, "Y": {"effective_coordination_number": 4.77, "oxygen_bond_angstrom": 2.251, "share_of_its_oxygens_on_Si": 0.33, "share_of_its_oxygens_on_Hf": 0.83}}, "Si_O_Si_bridges": 42, "oxygens_on_one_Si": 12, "O_O_bonds": 0}, "structure_from_the_learned_potentials": {"cell_angstrom": [10.5, 10.5, 29.0], "elements": "O O Si O Si O O O O O Si Si O O O O O O O Si O O Si O O O O O Si O O O O Si O Si O Si O O Si O O O Si O O O Si O Si Si Si Si Si O O O O O O O O O Si Si Si Si O Si O Si O O O Hf O O O O O O O Hf Hf O O O O O Hf Hf O O O O O O Hf Hf O O Hf O Hf O O Hf Hf O Hf Hf O O Hf O Hf O O Hf O O O O O O Hf O Hf O O Hf O O O Hf O Hf Hf O O Hf Hf O Al O O O O O Y O O O Y O Al Al Al O Al O Al O", "tags": "11101100100001111100010011001010101110101001101101000000001100000111111121221212111222211121221111211111122112211222122221212222112211121122211211111111111111111111", "positions_angstrom": [[1.702, 3.504, 11.91], [10.351, 4.795, 9.817], [2.455, 0.345, 9.549], [2.556, 7.418, 8.851], [2.439, 2.049, 12.129], [5.282, 4.893, 17.537], [2.048, 0.667, 8.024], [3.734, 3.728, 6.091], [1.494, 9.6, 10.023], [0.396, 8.59, 7.807], [4.088, 7.032, 8.501], [5.14, 9.681, 6.972], [4.251, 5.845, 7.414], [3.661, 2.519, 13.082], [4.593, 0.193, 12.022], [8.1, 5.917, 14.171], [0.102, 7.467, 10.065], [0.0, 7.333, 13.596], [7.866, 5.01, 7.702], [4.957, 4.532, 6.775], [5.914, 10.472, 8.174], [8.262, 10.497, 9.406], [1.022, 4.642, 8.664], [4.654, 8.32, 7.711], [6.224, 1.366, 10.382], [6.194, 9.231, 10.368], [7.579, 8.41, 8.002], [7.849, 2.363, 8.441], [10.264, 2.819, 15.016], [9.134, 9.117, 5.93], [1.912, 0.677, 12.888], [1.551, 3.405, 7.753], [6.671, 4.408, 10.028], [1.189, 8.236, 9.155], [8.346, 8.488, 13.215], [10.451, 6.07, 10.859], [2.352, 8.52, 13.395], [7.139, 3.821, 8.521], [4.042, 4.77, 11.488], [9.204, 5.132, 5.559], [2.432, 4.768, 11.181], [6.347, 9.361, 5.896], [3.873, 10.435, 6.299], [2.368, 4.831, 9.563], [7.362, 9.652, 13.907], [7.524, 7.031, 5.815], [6.24, 5.773, 12.163], [2.39, 1.604, 10.543], [2.306, 0.413, 6.441], [3.967, 10.343, 9.599], [7.704, 5.474, 6.153], [7.001, 9.549, 8.997], [0.225, 5.644, 5.946], [2.143, 3.384, 6.211], [7.676, 8.526, 6.377], [5.615, 3.677, 7.992], [6.231, 4.824, 5.747], [2.024, 1.841, 5.707], [4.954, 6.536, 9.801], [8.687, 1.975, 11.115], [0.423, 7.21, 5.49], [0.58, 5.734, 7.54], [1.295, 9.807, 5.775], [1.266, 4.502, 5.382], [0.193, 8.676, 6.215], [5.532, 5.356, 10.804], [8.951, 6.917, 13.267], [7.775, 1.478, 9.863], [9.151, 6.196, 11.791], [8.396, 2.073, 12.741], [7.381, 3.22, 13.097], [5.236, 0.068, 10.588], [9.234, 6.804, 21.784], [3.292, 3.781, 15.647], [7.485, 9.556, 23.557], [5.737, 8.268, 23.177], [4.015, 10.436, 19.832], [2.239, 4.284, 21.594], [5.071, 7.702, 19.214], [3.988, 1.874, 23.616], [9.92, 6.305, 17.652], [3.911, 10.305, 15.47], [5.353, 2.154, 16.65], [9.241, 3.025, 23.182], [0.486, 0.44, 22.083], [5.742, 4.276, 21.597], [0.49, 1.874, 23.611], [5.749, 2.37, 19.178], [0.568, 0.286, 19.97], [7.572, 0.298, 19.893], [9.235, 8.268, 23.176], [9.364, 9.83, 19.366], [3.982, 9.558, 23.552], [7.486, 7.116, 23.604], [5.785, 10.268, 17.788], [0.37, 3.436, 18.367], [7.801, 3.78, 18.202], [2.36, 0.221, 17.804], [7.486, 5.685, 22.077], [6.07, 9.296, 19.56], [7.937, 8.316, 19.172], [4.016, 5.275, 19.809], [3.605, 10.066, 13.57], [3.027, 2.689, 18.948], [2.007, 9.455, 19.423], [3.984, 7.118, 23.603], [3.986, 4.313, 23.549], [1.967, 4.281, 19.346], [0.557, 0.328, 16.746], [0.482, 9.559, 23.548], [3.985, 5.687, 22.077], [5.5, 9.275, 16.008], [7.498, 5.674, 19.981], [7.49, 1.872, 23.618], [3.987, 0.44, 22.089], [0.488, 4.315, 23.545], [4.048, 6.561, 18.018], [5.74, 9.526, 21.599], [2.237, 6.806, 21.779], [5.741, 3.022, 23.184], [2.239, 1.554, 21.795], [7.461, 9.766, 15.522], [5.736, 6.8, 21.787], [0.318, 9.022, 17.695], [2.234, 9.53, 21.594], [9.239, 4.279, 21.594], [2.239, 3.026, 23.18], [5.74, 1.551, 21.802], [4.133, 1.329, 18.216], [9.333, 0.642, 17.767], [9.237, 1.555, 21.798], [7.488, 0.437, 22.09], [0.437, 5.562, 20.015], [5.75, 9.277, 13.85], [5.447, 4.423, 14.543], [2.235, 8.27, 23.173], [1.539, 6.838, 15.779], [6.01, 4.313, 19.394], [0.486, 5.689, 22.072], [7.491, 4.312, 23.552], [9.23, 9.53, 21.597], [9.53, 4.268, 17.333], [9.279, 6.73, 19.578], [0.487, 7.119, 23.599], [1.705, 6.978, 14.006], [8.925, 2.804, 15.975], [0.098, 8.195, 19.914], [0.177, 9.843, 15.104], [1.411, 5.98, 11.652], [7.975, 0.506, 13.172], [7.36, 1.668, 17.681], [9.84, 2.372, 13.488], [0.932, 1.875, 15.535], [2.593, 5.447, 13.992], [0.245, 9.613, 13.154], [2.306, 5.289, 17.603], [0.92, 7.37, 17.357], [1.989, 5.005, 15.808], [4.978, 3.792, 16.186], [0.308, 4.345, 15.459], [3.774, 4.088, 13.904], [2.386, 7.736, 18.383], [6.85, 4.833, 13.507], [4.813, 7.524, 16.419]]}, "structure_after_r2SCAN": {"cell_angstrom": [10.5, 10.5, 29.0], "elements": "O O Si O Si O O O O O Si Si O O O O O O O Si O O Si O O O O O Si O O O O Si O Si O Si O O Si O O O Si O O O Si O Si Si Si Si Si O O O O O O O O O Si Si Si Si O Si O Si O O O Hf O O O O O O O Hf Hf O O O O O Hf Hf O O O O O O Hf Hf O O Hf O Hf O O Hf Hf O Hf Hf O O Hf O Hf O O Hf O O O O O O Hf O Hf O O Hf O O O Hf O Hf Hf O O Hf Hf O Al O O O O O Y O O O Y O Al Al Al O Al O Al O", "tags": "11101100100001111100010011001010101110101001101101000000001100000111111121221212111222211121221111211111122112211222122221212222112211121122211211111111111111111111", "positions_angstrom": [[1.764, 3.432, 11.92], [10.347, 4.768, 9.808], [2.474, 0.326, 9.545], [2.556, 7.418, 8.851], [2.54, 1.986, 12.135], [5.531, 4.709, 17.499], [2.048, 0.667, 8.024], [3.734, 3.728, 6.091], [1.496, 9.595, 10.019], [0.396, 8.59, 7.807], [4.088, 7.032, 8.501], [5.14, 9.681, 6.972], [4.251, 5.845, 7.414], [3.781, 2.492, 13.032], [4.632, 0.174, 12.021], [8.137, 5.962, 14.16], [0.138, 7.432, 10.068], [0.091, 7.255, 13.604], [7.866, 5.01, 7.702], [4.957, 4.532, 6.775], [5.914, 10.472, 8.174], [8.271, 10.491, 9.392], [1.022, 4.642, 8.664], [4.654, 8.32, 7.711], [6.247, 1.353, 10.372], [6.206, 9.219, 10.363], [7.579, 8.41, 8.002], [7.849, 2.363, 8.441], [10.417, 2.678, 14.995], [9.134, 9.117, 5.93], [2.04, 0.602, 12.889], [1.551, 3.405, 7.753], [6.688, 4.415, 10.019], [1.189, 8.236, 9.155], [8.49, 8.507, 13.152], [10.48, 6.034, 10.858], [2.471, 8.384, 13.338], [7.139, 3.821, 8.521], [4.077, 4.73, 11.427], [9.204, 5.132, 5.559], [2.459, 4.709, 11.19], [6.347, 9.361, 5.896], [3.873, 10.435, 6.299], [2.362, 4.818, 9.568], [7.458, 9.637, 13.839], [7.524, 7.031, 5.815], [6.248, 5.773, 12.154], [2.433, 1.576, 10.541], [2.306, 0.413, 6.441], [3.982, 10.31, 9.597], [7.704, 5.474, 6.153], [7.001, 9.549, 8.997], [0.225, 5.644, 5.946], [2.143, 3.384, 6.211], [7.676, 8.526, 6.377], [5.615, 3.677, 7.992], [6.231, 4.824, 5.747], [2.024, 1.841, 5.707], [4.968, 6.543, 9.791], [8.741, 1.975, 11.077], [0.423, 7.21, 5.49], [0.58, 5.734, 7.54], [1.295, 9.807, 5.775], [1.266, 4.502, 5.382], [0.193, 8.676, 6.215], [5.543, 5.356, 10.792], [9.035, 6.915, 13.258], [7.799, 1.473, 9.857], [9.184, 6.178, 11.787], [8.492, 2.059, 12.712], [7.556, 3.273, 13.056], [5.254, 0.058, 10.586], [9.54, 6.57, 21.752], [3.461, 3.674, 15.623], [7.79, 9.323, 23.525], [6.043, 8.034, 23.146], [4.304, 10.238, 19.804], [2.545, 4.05, 21.562], [5.375, 7.501, 19.179], [4.294, 1.64, 23.584], [10.173, 6.106, 17.652], [4.041, 10.123, 15.454], [5.549, 1.988, 16.583], [9.546, 2.791, 23.15], [0.792, 0.206, 22.051], [6.048, 4.042, 21.565], [0.796, 1.64, 23.579], [6.009, 2.171, 19.126], [0.86, 0.082, 19.936], [7.854, 0.096, 19.849], [9.541, 8.035, 23.144], [9.654, 9.649, 19.317], [4.288, 9.324, 23.52], [7.792, 6.882, 23.572], [6.021, 10.078, 17.734], [0.65, 3.239, 18.321], [8.051, 3.557, 18.204], [2.629, 0.054, 17.789], [7.792, 5.451, 22.046], [6.361, 9.107, 19.52], [8.221, 8.127, 19.149], [4.293, 5.082, 19.771], [3.708, 9.92, 13.562], [3.294, 2.525, 18.9], [2.317, 9.28, 19.413], [4.289, 6.884, 23.572], [4.292, 4.08, 23.518], [2.243, 4.109, 19.318], [0.833, 0.184, 16.743], [0.788, 9.326, 23.516], [4.29, 5.453, 22.046], [5.662, 9.127, 15.965], [7.791, 5.465, 19.946], [7.796, 1.638, 23.587], [4.293, 0.206, 22.058], [0.794, 4.081, 23.513], [4.322, 6.389, 17.992], [6.046, 9.293, 21.567], [2.543, 6.573, 21.748], [6.046, 2.788, 23.152], [2.545, 1.32, 21.764], [7.597, 9.73, 15.447], [6.042, 6.567, 21.755], [0.535, 8.867, 17.639], [2.54, 9.296, 21.562], [9.544, 4.045, 21.562], [2.545, 2.792, 23.148], [6.045, 1.317, 21.77], [4.398, 1.157, 18.195], [9.604, 0.495, 17.735], [9.543, 1.321, 21.766], [7.794, 0.203, 22.059], [0.718, 5.36, 19.984], [5.865, 9.192, 13.779], [5.58, 4.335, 14.514], [2.541, 8.036, 23.141], [1.692, 6.7, 15.762], [6.29, 4.108, 19.361], [0.791, 5.455, 22.04], [7.797, 4.079, 23.52], [9.536, 9.296, 21.565], [9.773, 4.08, 17.356], [9.553, 6.554, 19.576], [0.793, 6.885, 23.568], [1.798, 6.867, 13.996], [9.095, 2.651, 15.961], [0.402, 7.997, 19.839], [0.452, 9.706, 15.087], [1.423, 5.907, 11.664], [7.985, 0.52, 13.113], [7.608, 1.469, 17.607], [9.953, 2.253, 13.464], [1.094, 1.734, 15.487], [2.713, 5.344, 13.947], [0.373, 9.537, 13.147], [2.54, 5.159, 17.58], [1.15, 7.212, 17.374], [2.152, 4.885, 15.798], [5.157, 3.632, 16.151], [0.475, 4.198, 15.443], [3.91, 4.017, 13.898], [2.663, 7.592, 18.325], [6.935, 4.845, 13.476], [5.037, 7.357, 16.374]]}, "run_times": ["melt and quench of 2 cells with the learned potential PET-MAD, 64 runs (164 atoms): 2,008 to 5,995 s each on 4 vCPUs (AMD EPYC, Intel Xeon).", "r²SCAN relaxation, 128 runs (164 atoms): 88 to 833 s each on 16 vCPUs (AMD EPYC, Intel Xeon).", "HSE06 single point, 4 runs (164 atoms): 411 to 614 s each on 16 vCPUs (AMD EPYC)."]}